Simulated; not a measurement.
{"film": "hydrogenated amorphous silicon nitride (SiN:H) with 20% H", "gas": "HBr", "bond": "Si–H", "reaction": "Si–H + HBr → Si–Br + H₂", "method": "Plane-wave PAW DFT in VASP 6.6.1, at Γ, in fixed periodic cells with one molecule and no spin. The learned potential PET-MAD, with D3(BJ), proposed paths from each bond's roomiest sides, chose the bonds that DFT repeats, and chose the optimiser's steps. r²SCAN+rVV10 converged every minimum and saddle on its own forces at 400 eV, and relaxed down both sides of each saddle. Vibrations, and the energies that an outcome or a doubt quotes, are also at those settings. The other energies are single points at those structures, at 600 eV and with harder PAW datasets for most non-metals, in r²SCAN+rVV10, r²SCAN, rev-vdW-DF2 and PBE0-D3(BJ), of which the last three may prefer other structures. The top and the products were also tried as a triplet and with opposed spins, in r²SCAN+rVV10.", "cells": "The film is modelled by 5 periodic cells, with no surface, which were chosen from 12 for a low energy and a wide gap. Each was built from chosen groups, with no dangling bond, by Wooten, Winer and Weaire's bond switching on our own rough springs, at a chosen 2.5 g/cm³, so its chemistry is assumed, and a deposited film has more defects. The learned potential PET-MAD-S 1.6 then relaxed each, with or without a brief anneal, and kept whichever of 40 or more local disturbances lowered it, and r²SCAN+rVV10 relaxed it to zero stress. Relaxing them left one twofold N, in the fourth. This record uses 5 of them, with their atoms relaxed again in VASP.", "atoms_in_a_cell": {"Si": 44, "N": 62, "H": 26}, "check_against_measurements": "These reactions missed our check against the literature, which is thin, and covers only H₂O and H₂ at Si–O, Ge–O, Si–Si and Si–N. With zero-point energies, r²SCAN+rVV10's lowest energies of reaction were 0.5 to 1.6 eV under four measured enthalpies, in silica, a sodium silicate and amorphous silicon, with one sign right. That mean error of 1.1 eV, or 530% of their size, misses both our first mark of 35% and the looser 0.3 eV that replaced it. Looking afterwards, we found each measured value between our lowest and typical ones, so these quickly made cells' most strained bonds are probably weaker than those that such measurements see. Only two of three measured orders were right, as H₂ came out harder to free from silicon than from its nitride. Two barriers met their mark of 25% on average, which says little: H₂'s release from silicon was 36% too high, and SiO₂'s typical barrier for H₂O matched a value that a model only extrapolates from the growth of cracks.", "known_errors": "In 14 such reactions of small molecules, all four functionals put the top too low against CCSD(T), by 0.16 to 0.23 eV on average (12 to 18%). So their agreement doesn't bound the error, and a rate may be 10³ to 10⁴ times too high at 25 °C, though tunnelling would raise the true one. Their energies of reaction were 0.03 to 0.05 eV off (4 to 8%). At 26 bonds in films, none of them a sulphide or selenide, our second DFT code agreed in r²SCAN+rVV10 to about 0.01 eV (1 to 2%). So did a 2×2×2 mesh, but for In₂O₃ and silicon's Si–Si, where it was 0.05 to 0.08 eV higher (3 to 13%). The search can miss the molecule's lowest pose near a bond, which leaves a barrier too low. The rest is by the learned potential. In a cell twice as wide, tops moved by 0.05 eV on average (3%) and products by 0.08 eV (13%), mostly down. The choice of random bonds leaves a typical value unsure by about 0.2 eV (11% of a top, and 27% of an energy of reaction), and a lowest value depends on these cells' few most strained bonds. In eight cases of silicon's compounds with no metal, a search with twice the effort moved no lowest or median top or energy of reaction by over 0.07 eV (7% of their mean size).", "definitions": "The molecule H–Y splits across one of the film's bonds M–X, to give M–Y and X–H. Here M is Si, X is H, and Y is the molecule's Br. Energies over the free gas include the strain of making room in a cell of fixed volume, which a surface would spare, and which can outweigh the bonds' own energies in a dense film or for a large molecule. The molecule reacts alone, inside the film. A second molecule, a surface, a charge or a radical can lower the barrier greatly. Other reactions, as where H goes to an atom that isn't bonded to M, weren't searched, and may be easier or end lower. These products too may lie lower once they have moved further apart. The top is the path's highest saddle, and the barrier counts from the lowest minimum found before it, which is usually the intact molecule near the bond or bound to M. Its way through the film to that minimum isn't included, and may be the slower step. The potential also proposed other forms of the molecule and of the products near the path's two ends, and the ways between those and the path weren't followed. The energy of reaction is that of the products' lowest form found, with the molecule that leaves taken to the gas. Where the film relaxed lower once the gas was taken away, energies count from that. Rates are for one bond, by harmonic transition-state theory, with no tunnelling or back reaction. Only the molecule, M, X and X's own H vibrate, none more softly than 60 cm⁻¹. A prefactor goes with the barrier as given, and so holds the zero-point term. The rate at 1 bar is the rate once there times the chance that a molecule is there, in equilibrium with an ideal gas, and free energies have each gas at 1 bar. The film needn't last at these temperatures.", "search": "The cells have 40 such bonds. The potential searched 40 at random. At the random ones it found a saddle at 19, the molecule splitting at another bond first at 7, products that didn't last at 7, no path at 6 and other bonds reacting too or instead at 1. Those counts aren't DFT's. At each bond with a barrier the potential then tried eight more poses of the intact molecule, and any in which the film had moved far or settled was passed over. DFT relaxed the lowest if it looked likely to add at least 0.08 eV and a tenth to the barrier, beyond any lasting change of the film at the path's start. ", "summary_eV": {"the lowest top over the free gas": {"r²SCAN+rVV10": 0.77, "r²SCAN": 1.13, "rev-vdW-DF2": 0.74, "PBE0-D3(BJ)": 0.72, "note": "Of the 7 bonds studied, the molecule splits at another bond first at 1. By the potential, the molecule splits at another bond first at 7 of 40 random bonds, so it may have easier ways to react."}, "the barrier at the bond with the lowest top": {"r²SCAN+rVV10": 1.49, "r²SCAN": 1.52, "rev-vdW-DF2": 1.48, "PBE0-D3(BJ)": 1.51, "note": "Of the 7 bonds studied, the molecule splits at another bond first at 1. By the potential, the molecule splits at another bond first at 7 of 40 random bonds, so it may have easier ways to react."}, "the lowest energy of reaction": {"r²SCAN+rVV10": -1.2, "r²SCAN": -0.95, "rev-vdW-DF2": -1.18, "PBE0-D3(BJ)": -1.22}, "a typical top over the free gas": {"r²SCAN+rVV10": 1.65, "r²SCAN": 2.06, "rev-vdW-DF2": 1.59, "PBE0-D3(BJ)": 1.46, "note": "It's over 3 bonds. The potential found a path of this reaction's own at only 19 of 40 random bonds."}, "a typical barrier": {"r²SCAN+rVV10": 0.82, "r²SCAN": 0.83, "rev-vdW-DF2": 0.73, "PBE0-D3(BJ)": 0.85, "note": "It's over 3 bonds. The potential found a path of this reaction's own at only 19 of 40 random bonds."}, "a typical energy of reaction": {"r²SCAN+rVV10": 0.02, "r²SCAN": 0.31, "rev-vdW-DF2": 0.03, "PBE0-D3(BJ)": -0.12, "note": "It's over 3 bonds. The potential found a path of this reaction's own at only 19 of 40 random bonds."}}, "methods_agree_on": {"the sign of the lowest energy of reaction": true, "the sign of a typical energy of reaction": false, "the order of the bonds' tops": true, "the order of their energies of reaction": true}, "bonds": [{"cell": 1, "atoms_M_and_X": [2, 108], "chosen_for": "being typical", "outcome": "The path has one saddle.", "over_the_free_gas_and_the_bare_film_eV": {"before the top": {"r²SCAN+rVV10": 0.38, "r²SCAN": 0.76, "rev-vdW-DF2": 0.44, "PBE0-D3(BJ)": 0.21}, "top": {"r²SCAN+rVV10": 1.73, "r²SCAN": 2.14, "rev-vdW-DF2": 1.68, "PBE0-D3(BJ)": 1.58}, "products": {"r²SCAN+rVV10": -0.08, "r²SCAN": 0.2, "rev-vdW-DF2": -0.01, "PBE0-D3(BJ)": -0.25}}, "barrier_eV": {"r²SCAN+rVV10": 1.36, "r²SCAN": 1.37, "rev-vdW-DF2": 1.24, "PBE0-D3(BJ)": 1.37}, "r²SCAN+rVV10": {"zero-point_energies_to_add_eV": {"before the top": 0.07, "top": 0.04, "products": -0.1}, "top's_imaginary_wavenumber_with_the_rest_of_the_film_held_per_cm": 69, "bare_film": {"M's_neighbours_Å": "H 1.48, N 1.70, N 1.74, N 1.75", "X's_neighbours_Å": "Si 1.48", "distances_Å": {"M–X": 1.48}, "Bader_charges": {"M": 2.99, "X": -0.68}, "gap_at_Γ_eV": {"r²SCAN+rVV10": 4.2, "PBE0-D3(BJ)": 6.01}}, "before the top": {"distances_Å": {"M–X": 1.48, "M–Y": 4.22, "Y–H": 1.44, "X–H": 2.23}, "Bader_charges": {"M": 2.99, "X": -0.68, "Y": -0.13, "H": 0.12}, "Y's_neighbours_Å": "H 1.44", "gap_at_Γ_eV": {"r²SCAN+rVV10": 4.18, "PBE0-D3(BJ)": 5.97}}, "top": {"distances_Å": {"M–X": 2.11, "M–Y": 2.94, "Y–H": 2.28, "X–H": 0.78}, "Bader_charges": {"M": 2.86, "X": 0.08, "Y": -0.59, "H": -0.14}, "gap_at_Γ_eV": {"r²SCAN+rVV10": 2.72, "PBE0-D3(BJ)": 4.39}}, "products": {"distances_Å": {"M–Y": 2.22}, "Bader_charges": {"M": 3.0, "Y": -0.69}, "Y's_neighbours_Å": "Si 2.22", "gap_at_Γ_eV": {"r²SCAN+rVV10": 4.15, "PBE0-D3(BJ)": 5.95}}, "atoms_about_M_at_the_top_Å": "Si(M) 0.00 0.00 0.00; N -0.03 -1.09 -1.30; N -1.38 1.02 -0.08; N -0.11 -0.76 1.54; H(H) 1.34 0.99 -1.06; H(X) 0.80 1.11 -1.60; Si -1.70 -1.74 1.41; Si -1.99 1.30 1.51; Si -1.65 -1.67 -1.69; H 0.44 2.85 0.28; Si -1.29 2.37 -1.13; Br(Y) 2.23 1.69 0.92; Si 0.11 0.47 2.91; Si 0.95 -1.27 -2.71; N -0.69 1.70 -2.58; H 3.18 0.13 0.04; N -0.14 3.38 -0.38; H 1.51 0.74 3.16; N 2.58 -0.64 -2.78; N 3.98 -0.39 -0.31; Si 0.27 2.68 -3.62; N 1.45 3.49 -2.66; H 3.67 0.90 2.78; H 2.10 3.73 2.50", "rates": {"25 °C": {"log10_prefactor_per_s": 12.6, "log10_rate_once_there_per_s": -10.4, "log10_rate_at_1_bar_per_s": -25.4, "its_range_over_the_methods": [-32.1, -22.7], "free_energy_of_reaction_eV": -0.02}, "400 °C": {"log10_prefactor_per_s": 12.5, "log10_rate_once_there_per_s": 2.3, "log10_rate_at_1_bar_per_s": -8.5, "its_range_over_the_methods": [-11.5, -7.3], "free_energy_of_reaction_eV": 0.09}, "900 °C": {"log10_prefactor_per_s": 12.5, "log10_rate_once_there_per_s": 6.7, "log10_rate_at_1_bar_per_s": -2.6, "its_range_over_the_methods": [-4.3, -1.9], "free_energy_of_reaction_eV": 0.21}}}}, {"cell": 1, "atoms_M_and_X": [36, 111], "chosen_for": "being typical", "outcome": "The path has 2 saddles. The barrier counts from another minimum of the molecule's, which lies 0.15 eV under the path's start. That minimum was found close by in another search, which may not be among these runs. With the rest of the film held, the reacting atoms have no unstable vibration at the top, so their softest stands in for it, and any rate is rougher.", "over_the_free_gas_and_the_bare_film_eV": {"before the top": {"r²SCAN+rVV10": 0.38, "r²SCAN": 0.76, "rev-vdW-DF2": 0.44, "PBE0-D3(BJ)": 0.21}, "top": {"r²SCAN+rVV10": 1.35, "r²SCAN": 1.76, "rev-vdW-DF2": 1.3, "PBE0-D3(BJ)": 1.22}, "products": {"r²SCAN+rVV10": 0.3, "r²SCAN": 0.61, "rev-vdW-DF2": 0.24, "PBE0-D3(BJ)": 0.19}}, "barrier_eV": {"r²SCAN+rVV10": 0.97, "r²SCAN": 0.99, "rev-vdW-DF2": 0.85, "PBE0-D3(BJ)": 1.01}, "r²SCAN+rVV10": {"zero-point_energies_to_add_eV": {"before the top": 0.06, "top": 0.02, "products": -0.11}, "each_step's_start,_saddle_and_end_over_the_path's_start,_at_the_search's_settings,_eV": [[0.0, 0.81, 0.8], [0.8, 0.82, 0.58]], "bare_film": {"M's_neighbours_Å": "H 1.47, N 1.74, N 1.75, N 1.76", "X's_neighbours_Å": "Si 1.47", "distances_Å": {"M–X": 1.47}, "Bader_charges": {"M": 2.98, "X": -0.68}, "gap_at_Γ_eV": {"r²SCAN+rVV10": 4.2, "PBE0-D3(BJ)": 6.01}}, "before the top": {"distances_Å": {"M–X": 1.46, "M–Y": 4.87, "Y–H": 1.44, "X–H": 5.61}, "Bader_charges": {"M": 2.98, "X": -0.68, "Y": -0.13, "H": 0.12}, "Y's_neighbours_Å": "H 1.44", "gap_at_Γ_eV": {"r²SCAN+rVV10": 4.18, "PBE0-D3(BJ)": 5.97}}, "top": {"distances_Å": {"M–X": 2.22, "M–Y": 3.03, "Y–H": 2.72, "X–H": 0.78}, "Bader_charges": {"M": 2.89, "X": 0.1, "Y": -0.63, "H": -0.14}, "gap_at_Γ_eV": {"r²SCAN+rVV10": 2.72, "PBE0-D3(BJ)": 4.34}}, "products": {"distances_Å": {"M–Y": 2.32}, "Bader_charges": {"M": 2.97, "Y": -0.7}, "Y's_neighbours_Å": "Si 2.32", "gap_at_Γ_eV": {"r²SCAN+rVV10": 4.13, "PBE0-D3(BJ)": 5.86}}, "atoms_about_M_at_the_top_Å": "Si(M) 0.00 0.00 0.00; N -0.16 -1.21 1.19; N -0.53 -0.52 -1.55; N 1.49 0.78 0.35; H(H) -0.96 1.78 -0.32; H(X) -0.36 2.08 -0.72; H -0.69 1.83 1.69; Si -0.12 -2.78 0.42; Si 2.84 -0.30 0.70; Br(Y) -2.86 0.31 0.96; Si -1.28 0.63 -2.69; H -2.83 0.22 -1.19; Si 2.01 2.49 0.38; H -1.52 0.28 3.05; N -2.80 0.94 -1.93; N 1.39 3.02 -1.20; N -0.41 1.99 -3.25; H -3.31 -1.86 1.82; H -2.48 3.41 -2.04; H -3.99 2.15 1.44; Si 0.92 4.68 -1.29", "rates": {"25 °C": {"log10_prefactor_per_s": 12.9, "log10_rate_once_there_per_s": -3.5, "log10_rate_at_1_bar_per_s": -18.4, "its_range_over_the_methods": [-25.3, -16.3], "free_energy_of_reaction_eV": 0.35}, "400 °C": {"log10_prefactor_per_s": 12.7, "log10_rate_once_there_per_s": 5.5, "log10_rate_at_1_bar_per_s": -5.3, "its_range_over_the_methods": [-8.4, -4.4], "free_energy_of_reaction_eV": 0.46}, "900 °C": {"log10_prefactor_per_s": 12.7, "log10_rate_once_there_per_s": 8.6, "log10_rate_at_1_bar_per_s": -0.7, "its_range_over_the_methods": [-2.4, -0.1], "free_energy_of_reaction_eV": 0.57}}}}, {"cell": 3, "atoms_M_and_X": [29, 110], "chosen_for": "being typical", "outcome": "The path has one saddle.", "over_the_free_gas_and_the_bare_film_eV": {"before the top": {"r²SCAN+rVV10": 1.73, "r²SCAN": 2.15, "rev-vdW-DF2": 1.7, "PBE0-D3(BJ)": 1.43}, "top": {"r²SCAN+rVV10": 1.86, "r²SCAN": 2.29, "rev-vdW-DF2": 1.8, "PBE0-D3(BJ)": 1.59}, "products": {"r²SCAN+rVV10": -0.17, "r²SCAN": 0.12, "rev-vdW-DF2": -0.15, "PBE0-D3(BJ)": -0.32}}, "barrier_eV": {"r²SCAN+rVV10": 0.13, "r²SCAN": 0.14, "rev-vdW-DF2": 0.1, "PBE0-D3(BJ)": 0.16}, "r²SCAN+rVV10": {"zero-point_energies_to_add_eV": {"before the top": 0.06, "top": 0.03, "products": -0.1}, "top's_imaginary_wavenumber_with_the_rest_of_the_film_held_per_cm": 189, "bare_film": {"M's_neighbours_Å": "H 1.46, H 1.48, N 1.75, N 1.77", "X's_neighbours_Å": "Si 1.48", "distances_Å": {"M–X": 1.48}, "Bader_charges": {"M": 2.86, "X": -0.66}, "gap_at_Γ_eV": {"r²SCAN+rVV10": 3.98, "PBE0-D3(BJ)": 5.71}}, "before the top": {"distances_Å": {"M–X": 1.52, "M–Y": 3.13, "Y–H": 1.48, "X–H": 1.27}, "Bader_charges": {"M": 2.89, "X": -0.62, "Y": -0.28, "H": 0.21}, "Y's_neighbours_Å": "H 1.48", "gap_at_Γ_eV": {"r²SCAN+rVV10": 3.79, "PBE0-D3(BJ)": 5.45}}, "top": {"distances_Å": {"M–X": 1.73, "M–Y": 3.11, "Y–H": 1.9, "X–H": 0.86}, "Bader_charges": {"M": 2.88, "X": -0.34, "Y": -0.57, "H": 0.2}, "other_bonds_changed": {"made": {"Si–Br(Y)": 1}}, "gap_at_Γ_eV": {"r²SCAN+rVV10": 3.59, "PBE0-D3(BJ)": 5.23}}, "products": {"distances_Å": {"M–Y": 2.22}, "Bader_charges": {"M": 2.87, "Y": -0.7}, "Y's_neighbours_Å": "Si 2.22", "gap_at_Γ_eV": {"r²SCAN+rVV10": 3.66, "PBE0-D3(BJ)": 5.39}}, "atoms_about_M_at_the_top_Å": "Si(M) 0.00 0.00 0.00; H 0.03 -1.38 0.38; N -1.33 0.32 -0.99; N 1.53 0.66 -0.34; H(X) -0.34 1.16 1.24; H(H) -0.63 0.51 1.72; Si 2.69 -0.01 0.82; Si -2.79 -0.45 -0.34; Si 1.43 2.29 -0.95; N 1.81 -0.73 2.13; Si -1.10 1.57 -2.22; Br(Y) -1.09 -1.04 2.72; N -3.38 0.52 0.95; H -1.45 3.64 0.49; H 1.07 1.36 3.56; Si -2.26 -2.90 1.61; N -2.72 2.34 2.73; N -3.69 -2.12 2.41; N -2.76 -2.01 4.91", "rates": {"25 °C": {"log10_prefactor_per_s": 13.1, "log10_rate_once_there_per_s": 10.9, "log10_rate_at_1_bar_per_s": -27.2, "its_range_over_the_methods": [-34.4, -22.7], "free_energy_of_reaction_eV": -0.11}, "400 °C": {"log10_prefactor_per_s": 13.1, "log10_rate_once_there_per_s": 12.1, "log10_rate_at_1_bar_per_s": -9.4, "its_range_over_the_methods": [-12.6, -7.4], "free_energy_of_reaction_eV": 0.0}, "900 °C": {"log10_prefactor_per_s": 13.1, "log10_rate_once_there_per_s": 12.5, "log10_rate_at_1_bar_per_s": -3.2, "its_range_over_the_methods": [-5.0, -2.0], "free_energy_of_reaction_eV": 0.12}}}}, {"cell": 4, "atoms_M_and_X": [13, 113], "chosen_for": "a low top", "outcome": "By DFT, the molecule splits at another bond first, so only these products are given, as DFT relaxed them from the potential's.", "over_the_free_gas_and_the_bare_film_eV": {"products": {"r²SCAN+rVV10": -0.01, "r²SCAN": 0.24, "rev-vdW-DF2": -0.01, "PBE0-D3(BJ)": -0.08}}, "r²SCAN+rVV10": {"zero-point_energies_to_add_eV": {"products": -0.1}, "bare_film": {"M's_neighbours_Å": "H 1.47, N 1.72, N 1.75, N 1.85", "X's_neighbours_Å": "Si 1.47", "distances_Å": {"M–X": 1.47}, "Bader_charges": {"M": 2.96, "X": -0.66}, "gap_at_Γ_eV": {"r²SCAN+rVV10": 4.0, "PBE0-D3(BJ)": 5.73}}, "products": {"distances_Å": {"M–Y": 2.22}, "Bader_charges": {"M": 2.94, "Y": -0.69}, "Y's_neighbours_Å": "Si 2.22", "gap_at_Γ_eV": {"r²SCAN+rVV10": 3.8, "PBE0-D3(BJ)": 5.51}}, "atoms_about_M_in_the_products_Å": "Si(M) 0.00 0.00 0.00; N -0.51 1.15 1.15; N 1.27 0.26 -1.15; N -1.57 -0.23 -1.00; Br(Y) 0.87 -1.47 1.42; N -0.26 2.38 -1.11; Si -1.68 1.52 -1.66; Si -0.26 2.78 0.54; Si 1.28 1.89 -1.80; Si -2.03 0.74 1.98; H 1.11 -3.28 -0.31; H -0.20 -3.16 2.92", "rates": {"25 °C": {"free_energy_of_reaction_eV": 0.03}, "400 °C": {"free_energy_of_reaction_eV": 0.12}, "900 °C": {"free_energy_of_reaction_eV": 0.21}}}}, {"cell": 5, "atoms_M_and_X": [11, 114], "chosen_for": "a low top", "outcome": "The path has one saddle.", "over_the_free_gas_and_the_bare_film_eV": {"before the top": {"r²SCAN+rVV10": -0.72, "r²SCAN": -0.39, "rev-vdW-DF2": -0.74, "PBE0-D3(BJ)": -0.79}, "top": {"r²SCAN+rVV10": 0.77, "r²SCAN": 1.14, "rev-vdW-DF2": 0.72, "PBE0-D3(BJ)": 0.76}, "products": {"r²SCAN+rVV10": -0.83, "r²SCAN": -0.57, "rev-vdW-DF2": -0.8, "PBE0-D3(BJ)": -0.92}}, "barrier_eV": {"r²SCAN+rVV10": 1.49, "r²SCAN": 1.52, "rev-vdW-DF2": 1.47, "PBE0-D3(BJ)": 1.54}, "r²SCAN+rVV10": {"zero-point_energies_to_add_eV": {"before the top": 0.05, "top": -0.01, "products": -0.1}, "top's_imaginary_wavenumber_with_the_rest_of_the_film_held_per_cm": 77, "bare_film": {"M's_neighbours_Å": "H 1.48, N 1.72, N 1.73, N 1.75", "X's_neighbours_Å": "Si 1.48", "distances_Å": {"M–X": 1.48}, "Bader_charges": {"M": 3.0, "X": -0.68}, "gap_at_Γ_eV": {"r²SCAN+rVV10": 3.54, "PBE0-D3(BJ)": 5.2}}, "before the top": {"distances_Å": {"M–X": 1.48, "M–Y": 4.9, "Y–H": 1.48, "X–H": 4.14}, "Bader_charges": {"M": 3.0, "X": -0.67, "Y": -0.29, "H": 0.23}, "Y's_neighbours_Å": "H 1.48", "gap_at_Γ_eV": {"r²SCAN+rVV10": 3.52, "PBE0-D3(BJ)": 5.19}}, "top": {"distances_Å": {"M–X": 2.62, "M–Y": 3.61, "Y–H": 2.59, "X–H": 0.76}, "Bader_charges": {"M": 2.94, "X": -0.03, "Y": -0.7, "H": 0.0}, "gap_at_Γ_eV": {"r²SCAN+rVV10": 2.7, "PBE0-D3(BJ)": 4.29}}, "products": {"distances_Å": {"M–Y": 2.26}, "Bader_charges": {"M": 3.0, "Y": -0.7}, "Y's_neighbours_Å": "Si 2.26", "gap_at_Γ_eV": {"r²SCAN+rVV10": 3.56, "PBE0-D3(BJ)": 5.23}}, "atoms_about_M_at_the_top_Å": "Si(M) 0.00 0.00 0.00; N 0.25 -0.87 1.39; N -0.22 -0.90 -1.39; N -0.86 1.45 0.02; H(H) 1.82 1.32 -1.13; H(X) 1.58 1.05 -1.80; Si -1.21 0.02 -2.54; Si -1.94 1.42 1.48; Si -0.98 -2.49 -1.23; H 2.77 -0.15 1.74; N -0.79 1.63 -2.80; Br(Y) 2.88 1.82 1.18; H 1.06 3.56 0.94; N 3.35 -1.31 -1.43; H 2.78 3.74 -0.95; H 3.84 1.77 -2.24; N 4.22 1.15 -2.95; H 5.20 1.96 0.21", "rates": {"25 °C": {"log10_prefactor_per_s": 13.4, "log10_rate_once_there_per_s": -11.8, "log10_rate_at_1_bar_per_s": -11.8, "its_range_over_the_methods": [-13.6, -11.4], "free_energy_of_reaction_eV": -0.78}, "400 °C": {"log10_prefactor_per_s": 13.4, "log10_rate_once_there_per_s": 2.2, "log10_rate_at_1_bar_per_s": 0.3, "its_range_over_the_methods": [-2.5, 0.6], "free_energy_of_reaction_eV": -0.68}, "900 °C": {"log10_prefactor_per_s": 13.5, "log10_rate_once_there_per_s": 7.1, "log10_rate_at_1_bar_per_s": 3.1, "its_range_over_the_methods": [1.6, 3.3], "free_energy_of_reaction_eV": -0.57}}}}, {"cell": 5, "atoms_M_and_X": [16, 110], "chosen_for": "low products", "outcome": "The path has one saddle.", "over_the_free_gas_and_the_bare_film_eV": {"before the top": {"r²SCAN+rVV10": -0.72, "r²SCAN": -0.39, "rev-vdW-DF2": -0.74, "PBE0-D3(BJ)": -0.79}, "top": {"r²SCAN+rVV10": 0.9, "r²SCAN": 1.24, "rev-vdW-DF2": 0.88, "PBE0-D3(BJ)": 0.88}, "products": {"r²SCAN+rVV10": -1.2, "r²SCAN": -0.95, "rev-vdW-DF2": -1.18, "PBE0-D3(BJ)": -1.22}}, "barrier_eV": {"r²SCAN+rVV10": 1.62, "r²SCAN": 1.63, "rev-vdW-DF2": 1.62, "PBE0-D3(BJ)": 1.67}, "r²SCAN+rVV10": {"zero-point_energies_to_add_eV": {"before the top": 0.05, "top": 0.0, "products": -0.1}, "top's_imaginary_wavenumber_with_the_rest_of_the_film_held_per_cm": 525, "bare_film": {"M's_neighbours_Å": "H 1.48, N 1.78, N 1.81, N 1.82", "X's_neighbours_Å": "Si 1.48", "distances_Å": {"M–X": 1.48}, "Bader_charges": {"M": 2.96, "X": -0.66}, "gap_at_Γ_eV": {"r²SCAN+rVV10": 3.54, "PBE0-D3(BJ)": 5.2}}, "before the top": {"distances_Å": {"M–X": 1.48, "M–Y": 4.45, "Y–H": 1.48, "X–H": 4.31}, "Bader_charges": {"M": 2.96, "X": -0.66, "Y": -0.28, "H": 0.23}, "Y's_neighbours_Å": "H 1.48", "gap_at_Γ_eV": {"r²SCAN+rVV10": 3.52, "PBE0-D3(BJ)": 5.19}}, "top": {"distances_Å": {"M–X": 1.78, "M–Y": 3.0, "Y–H": 1.91, "X–H": 0.86}, "Bader_charges": {"M": 2.96, "X": -0.34, "Y": -0.6, "H": 0.18}, "gap_at_Γ_eV": {"r²SCAN+rVV10": 2.84, "PBE0-D3(BJ)": 4.5}}, "products": {"distances_Å": {"M–Y": 2.25}, "Bader_charges": {"M": 2.96, "Y": -0.71}, "Y's_neighbours_Å": "Si 2.25", "gap_at_Γ_eV": {"r²SCAN+rVV10": 3.43, "PBE0-D3(BJ)": 5.1}}, "atoms_about_M_at_the_top_Å": "Si(M) 0.00 0.00 0.00; N -0.64 -1.31 -0.98; N -0.66 1.58 -0.45; H(X) 1.48 0.85 0.54; N 0.10 -0.70 1.64; H(H) 1.81 0.63 -0.23; H -0.41 -0.12 2.32; Si -2.31 1.60 -1.03; Br(Y) 2.29 -0.07 -1.93; H 1.73 2.83 0.95; N 1.23 3.59 0.50; H 0.85 -2.27 -2.98; H 4.52 1.26 0.37; H 4.81 -0.16 -1.51", "rates": {"25 °C": {"log10_prefactor_per_s": 13.1, "log10_rate_once_there_per_s": -14.3, "log10_rate_at_1_bar_per_s": -14.3, "its_range_over_the_methods": [-15.7, -14.3], "free_energy_of_reaction_eV": -1.16}, "400 °C": {"log10_prefactor_per_s": 12.9, "log10_rate_once_there_per_s": 0.7, "log10_rate_at_1_bar_per_s": -1.2, "its_range_over_the_methods": [-3.8, -1.1], "free_energy_of_reaction_eV": -1.08}, "900 °C": {"log10_prefactor_per_s": 12.8, "log10_rate_once_there_per_s": 5.9, "log10_rate_at_1_bar_per_s": 1.9, "its_range_over_the_methods": [0.4, 2.0], "free_energy_of_reaction_eV": -1.0}}}}, {"cell": 5, "atoms_M_and_X": [40, 107], "chosen_for": "a low top", "outcome": "The path has one saddle.", "over_the_free_gas_and_the_bare_film_eV": {"before the top": {"r²SCAN+rVV10": -0.72, "r²SCAN": -0.39, "rev-vdW-DF2": -0.74, "PBE0-D3(BJ)": -0.79}, "top": {"r²SCAN+rVV10": 0.77, "r²SCAN": 1.13, "rev-vdW-DF2": 0.74, "PBE0-D3(BJ)": 0.72}, "products": {"r²SCAN+rVV10": -0.85, "r²SCAN": -0.6, "rev-vdW-DF2": -0.83, "PBE0-D3(BJ)": -0.92}}, "barrier_eV": {"r²SCAN+rVV10": 1.49, "r²SCAN": 1.52, "rev-vdW-DF2": 1.48, "PBE0-D3(BJ)": 1.51}, "r²SCAN+rVV10": {"zero-point_energies_to_add_eV": {"before the top": 0.05, "top": 0.02, "products": -0.1}, "top's_imaginary_wavenumber_with_the_rest_of_the_film_held_per_cm": 104, "bare_film": {"M's_neighbours_Å": "H 1.48, N 1.74, N 1.75, N 1.78", "X's_neighbours_Å": "Si 1.48", "distances_Å": {"M–X": 1.48}, "Bader_charges": {"M": 2.97, "X": -0.66}, "gap_at_Γ_eV": {"r²SCAN+rVV10": 3.54, "PBE0-D3(BJ)": 5.2}}, "before the top": {"distances_Å": {"M–X": 1.47, "M–Y": 4.32, "Y–H": 1.48, "X–H": 2.78}, "Bader_charges": {"M": 2.97, "X": -0.66, "Y": -0.29, "H": 0.23}, "Y's_neighbours_Å": "H 1.48", "gap_at_Γ_eV": {"r²SCAN+rVV10": 3.52, "PBE0-D3(BJ)": 5.19}}, "top": {"distances_Å": {"M–X": 1.95, "M–Y": 2.86, "Y–H": 2.23, "X–H": 0.81}, "Bader_charges": {"M": 2.94, "X": -0.04, "Y": -0.65, "H": -0.06}, "gap_at_Γ_eV": {"r²SCAN+rVV10": 3.24, "PBE0-D3(BJ)": 4.93}}, "products": {"distances_Å": {"M–Y": 2.24}, "Bader_charges": {"M": 2.97, "Y": -0.7}, "Y's_neighbours_Å": "Si 2.24", "gap_at_Γ_eV": {"r²SCAN+rVV10": 3.59, "PBE0-D3(BJ)": 5.26}}, "atoms_about_M_at_the_top_Å": "Si(M) 0.00 0.00 0.00; N 0.99 1.28 -0.54; N -1.38 0.49 0.92; N -0.27 -0.86 -1.51; H(H) 0.51 -1.39 1.11; H(X) -0.06 -1.81 0.73; H 2.29 -0.89 -0.99; Si -2.05 1.87 0.09; Si 2.29 0.51 -1.50; Br(Y) 1.97 -0.01 2.08; Si -1.52 -2.10 -1.38; N -2.09 1.39 -1.54; N -1.39 -3.23 -0.03; N -1.29 -0.77 3.36; H 1.08 -3.99 -0.34; Si -2.45 -3.28 1.40; Si -0.26 -4.58 -0.11; N -1.41 -3.43 2.77; H 4.23 1.12 1.80; H 2.11 1.43 4.62", "rates": {"25 °C": {"log10_prefactor_per_s": 12.6, "log10_rate_once_there_per_s": -12.6, "log10_rate_at_1_bar_per_s": -12.6, "its_range_over_the_methods": [-14.4, -12.4], "free_energy_of_reaction_eV": -0.81}, "400 °C": {"log10_prefactor_per_s": 12.5, "log10_rate_once_there_per_s": 1.4, "log10_rate_at_1_bar_per_s": -0.6, "its_range_over_the_methods": [-3.3, -0.2], "free_energy_of_reaction_eV": -0.72}, "900 °C": {"log10_prefactor_per_s": 12.6, "log10_rate_once_there_per_s": 6.2, "log10_rate_at_1_bar_per_s": 2.2, "its_range_over_the_methods": [0.6, 2.4], "free_energy_of_reaction_eV": -0.63}}}}], "run_times": ["r²SCAN+rVV10 relaxation of the film alone, in VASP, 5 runs (132 atoms): 137 to 334 s each on 16 vCPUs (AMD EPYC, Intel Xeon).", "a search for the reaction's paths with the learned potential PET-MAD and D3(BJ), 5 runs (134 atoms): 4,688 to 10,952 s each on 8 vCPUs (AMD EPYC).", "r²SCAN+rVV10 search for the saddle and its two sides, in VASP, with the learned potential PET-MAD choosing the steps, 7 runs (134 atoms): 1,084 to 10,293 s each on 16 vCPUs (AMD EPYC, Intel Xeon).", "r²SCAN+rVV10 relaxation of the products, in VASP, with the learned potential PET-MAD choosing the steps, 13 runs (132 atoms): 114 to 473 s each on 16 vCPUs (AMD EPYC, Intel Xeon).", "single points in r²SCAN+rVV10, then rev-vdW-DF2, then r²SCAN, then PBE0-D3(BJ), in VASP, 24 runs (2 to 134 atoms): 162 to 1,880 s each on 16 vCPUs (AMD EPYC, Intel Xeon).", "r²SCAN+rVV10 vibrations of the reacting atoms, by finite differences, in VASP, 26 runs (132 to 134 atoms): 423 to 1,599 s each on 16 vCPUs (AMD EPYC, Intel Xeon).", "r²SCAN+rVV10 single points with no spin, opposed spins and as a triplet, in VASP, 13 runs (132 to 134 atoms): 313 to 1,127 s each on 16 vCPUs (AMD EPYC, Intel Xeon).", "r²SCAN+rVV10 relaxation of the film once the gas is taken out, in VASP, with the learned potential PET-MAD choosing the steps, 7 runs (132 atoms): 145 to 380 s each on 16 vCPUs (AMD EPYC, Intel Xeon).", "a search for the molecule's other poses with the learned potential PET-MAD and D3(BJ), 6 runs (134 atoms): 87 to 234 s each on 4 vCPUs (AMD EPYC).", "r²SCAN+rVV10 relaxation of the intact molecule, in VASP, with the learned potential PET-MAD choosing the steps (134 atoms): 260 s on 16 vCPUs (AMD EPYC).", "r²SCAN+rVV10 relaxation and vibrations of the free gas, in VASP, 2 runs (2 atoms): 198 to 370 s each on 16 vCPUs (AMD EPYC)."]}